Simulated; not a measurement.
{"formula": "MoTe2", "space_group": "P6_3/mmc", "property": "quasiparticle band gap", "method": {"name": "G₀W₀ from r²SCAN, without phonons or spin–orbit coupling, but for the values that name the coupling", "program": "dft", "known_error": "In our tests on nine chalcogenides, nitrides and silicides of early transition metals, G₀W₀ from r²SCAN missed the measured gap by 0.15 eV on average, and was usually too wide."}, "notes": ["For the gap with spin–orbit coupling, each band edge is moved as the coupling moves it in r²SCAN.", "The DFT code gives the quasiparticle levels, and our own scripts extrapolate them in plane waves and k-points and interpolate them onto a denser mesh of k-points.", "Coordinates of k are in the reciprocal axes of the conventional cell."], "values": {"band_gap_eV": 1.07, "gap_type": "indirect", "valence_top_at": "Γ", "conduction_bottom_at": "near k = (0.2, 0.2, 0)", "least_direct_gap_eV": 1.28, "least_direct_gap_at": "K", "numerical_error_eV": 0.06, "quasiparticle_weight_at_valence_top": 0.73, "quasiparticle_weight_at_conduction_bottom": 0.74, "gap_between_the_same_states_in_r²SCAN_eV": 0.89, "gap_between_the_same_states_with_bare_exchange_eV": 4.9, "band_gap_with_spin_orbit_eV": 1.05, "least_direct_gap_with_spin_orbit_eV": 1.2}, "measured": ["The measured band gap is 0.88 eV, an indirect gap, at 300 K, by optical transmission spectroscopy, on flakes of a single crystal, taken here to be of the form with space group P6_3/mmc (Gutiérrez Lezama et al., arXiv:1407.1219, 2014).", "The measured least direct gap is about 1.06 eV, as the A exciton's energy, at an unstated temperature, by spectroscopic ellipsometry, on exfoliated multilayer flakes (Munkhbat et al., ACS Photonics, 2022).", "A measured gap includes the effects of vibrations and of spin–orbit coupling, which usually narrow it, and an optical one is lower again by the exciton's binding. Where the gap is indirect, a value that isn't said to be direct or indirect may be the lowest direct gap.", "Measured: band gap 0.85 eV (ionic gate spectroscopy).", "Measured: band gap 0.88 eV (2H, 300 K, infrared measurement at ambient conditions).", "Measured: band gap 1.0 eV (2H, bulk, indirect).", "Measured: smallest direct gap 1.03 eV (room-temperature photoluminescence).", "Measured: smallest direct gap 1.06 eV (spectroscopic ellipsometry)."], "structure": {"cell": {"a": 3.542, "c": 14.18}, "sites": [["Mo", "2c", "1/3", "2/3", 0.25], ["Te", "4f", "1/3", "2/3", 0.6234]], "relaxed_in": "r²SCAN+rVV10", "starting_structure": "a measured one from the Crystallography Open Database"}, "ground_state": {"method": "r²SCAN+rVV10", "program": "dft", "energy_above_hull_meV_per_atom": 0, "band_gap_eV": 0.87, "band_gap_with_spin_orbit_eV": 0.85, "magnetic_order": "none"}, "notes_on_the_results": {"notes": ["G₀W₀ starts from r²SCAN without rVV10, whose gap on this structure is 0.89 eV.", "On 98 k-points, with the screening and the empty bands cut off at 100 eV, G₀W₀'s gap is an unconverged 1.01 eV. Extrapolating the mesh, from 54 and 98 points, changes that by +0.01 eV. Extrapolating the basis, by runs with harder PAW files and cutoffs of up to 260 eV on a coarser mesh, and by a remainder that is fitted to higher cutoffs in small cells, changes it by +0.05 eV. An edge lies between the mesh's points, where the correction is interpolated. The numerical error is about ±0.06 eV, mostly from the basis.", "Spin–orbit coupling changes r²SCAN's gap by under 0.02 eV."]}, "run_times": {"this_property": ["G₀W₀@r²SCAN quasiparticle energies with their ground state, 5 runs (6 atoms): from 21 s (9 k-points, 396 bands, 100 eV screening cutoff) to 7.5 min (9 k-points, 1,513 bands, 260 eV screening cutoff) on 4 vCPUs (Intel Xeon), summing to 16 min.", "G₀W₀@r²SCAN quasiparticle energies with their ground state (6 atoms, 98 k-points, 396 bands, 100 eV screening cutoff): 4.6 min on 16 vCPUs (AMD EPYC).", "r²SCAN+rVV10 single point with band energies, 2 runs (6 atoms, 243 k-points): 7 s (bands at 2 k-points) and 15 s (bands at 24 k-points) on 4 vCPUs.", "r²SCAN single point, 2 runs (6 atoms): 2 s (98 k-points) and 3 s (363 k-points) on 4 vCPUs (AMD EPYC).", "r²SCAN single point with band energies, 3 runs (6 atoms, 243 k-points): from 3 s (bands at 14 k-points) to 7 s (bands at 91 k-points) on 4 vCPUs (AMD EPYC), summing to 14 s.", "r²SCAN+SOC single point with band energies (6 atoms, 128 k-points, with a search for the band edges): 34 s on 16 vCPUs (AMD EPYC).", "Together these used 2.5 vCPU-hours."]}}